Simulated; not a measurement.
{"material": "amorphous Al₅₁Y₂₈Si₂₁ oxide", "nominal_atomic_percent": {"Al": 19.58, "O": 61.61, "Si": 8.06, "Y": 10.75}, "how_its_cells_were_made": "The learned potential PET-MAD-S 1.6 cooled 6 melts of about 99 atoms (starting temperature 3800 to 4300 K) at 83 to 96 K/ps, with its pressure corrected to DFT's, to 45% of their starting temperature, and then to 300 K in a few ps. VASP, in r²SCAN+rVV10 without spin, then relaxed each glass's atoms and volume at 0 K. Springs kept the hot anions from pairing. So fast a quench leaves more disorder than a real glass has, and the composition may really crystallise or unmix.", "cell": "Number 4 of 6. One cell's values scatter about the glass's.", "atoms_in_the_cell": {"Al": 19, "O": 61, "Si": 8, "Y": 11}, "structure": {"method": "A learned potential's quench, last relaxed in r²SCAN+rVV10 by our DFT code.", "cubic_cell_side_angstrom": 10.494, "positions_angstrom": {"Al": [[8.27, 5.07, 9.14], [6.41, 7.61, 0.1], [1.73, 1.51, 8.62], [6.52, 6.58, 4.85], [9.75, 1.69, 6.37], [2.33, 1.75, 4.1], [5.73, 4.91, 0.43], [5.59, 5.93, 7.88], [4.58, 2.28, 9.63], [8.01, 7.37, 6.8], [8.87, 7.87, 3.55], [0.21, 6.9, 8.24], [3.14, 5.1, 9.52], [4.76, 7.03, 2.81], [4.64, 9.98, 0.95], [0.74, 4.96, 10.42], [6.5, 9.56, 3.04], [7.5, 4.01, 6.74], [9.24, 9.78, 7.41]], "O": [[4.41, 4.01, 10.11], [9.72, 7.94, 7.23], [10.24, 10.38, 6.11], [5.99, 2.08, 8.64], [0.01, 6.2, 1.28], [1.98, 0.02, 4.19], [6.12, 6.99, 6.55], [8.31, 9.44, 2.83], [1.87, 10.2, 8.64], [1.22, 7.9, 9.32], [8.87, 1.37, 4.75], [6.29, 9.17, 1.1], [3.46, 4.17, 5.94], [5.8, 4.36, 7.17], [8.25, 7.57, 0.23], [10.0, 5.64, 9.26], [6.5, 5.78, 9.52], [3.96, 6.26, 8.51], [3.48, 8.92, 0.2], [8.13, 5.73, 7.49], [5.95, 7.97, 3.7], [4.56, 1.2, 0.49], [1.17, 1.48, 10.25], [0.53, 9.45, 0.75], [10.35, 5.55, 4.86], [9.79, 9.82, 9.11], [5.78, 8.27, 9.05], [8.24, 1.74, 10.39], [1.96, 2.01, 2.31], [8.31, 4.95, 0.51], [8.53, 1.11, 7.6], [3.36, 2.08, 8.37], [7.06, 0.01, 9.28], [4.0, 1.58, 4.7], [1.7, 4.25, 9.01], [0.08, 8.26, 3.6], [9.95, 1.23, 1.86], [8.04, 3.42, 8.48], [5.41, 6.51, 1.22], [1.16, 2.86, 4.75], [5.0, 10.08, 7.39], [7.52, 4.98, 5.02], [0.67, 2.13, 7.39], [7.58, 9.07, 7.28], [6.51, 10.4, 4.71], [0.32, 3.57, 1.03], [9.26, 3.56, 6.11], [8.11, 7.5, 5.05], [3.47, 3.83, 3.26], [4.98, 5.76, 4.14], [8.28, 6.54, 2.62], [3.3, 7.93, 2.98], [2.31, 5.8, 4.3], [6.16, 3.67, 1.51], [4.85, 10.35, 2.69], [9.34, 3.85, 3.35], [6.94, 1.79, 3.09], [6.78, 2.43, 5.76], [2.98, 8.48, 6.17], [2.32, 5.74, 0.49], [1.32, 6.26, 7.11]], "Si": [[6.31, 9.57, 8.19], [0.76, 1.97, 1.2], [7.61, 1.76, 8.86], [3.63, 4.87, 4.5], [9.09, 4.55, 4.76], [8.88, 6.34, 1.15], [7.26, 1.35, 4.64], [0.8, 9.48, 9.63]], "Y": [[10.34, 10.47, 3.82], [4.76, 2.46, 6.65], [4.03, 9.74, 4.77], [4.83, 2.21, 2.49], [3.46, 8.5, 8.3], [1.89, 7.79, 1.35], [1.03, 4.39, 3.11], [8.25, 2.99, 1.7], [1.28, 7.48, 5.32], [8.62, 10.08, 0.53], [1.25, 4.15, 6.68]]}}, "density": {"method": "The volume that VASP's r²SCAN+rVV10 gave after the learned potential's quench.", "known_error": "It was 4% from the measured density (root mean square) in 45 oxide glasses and dense films.", "g_per_cm3": 3.87}, "thermal_conductivity": {"method": "Calculated by the harmonic theory of Allen and Feldman, in r²SCAN+rVV10 without spin, by our plane-wave PAW DFT code. That relaxed the cell's atoms again at its volume, to 0.003 eV/Å, and found its force constants by perturbation theory, at 500 eV and Γ. They were interpolated to 4×4×4 wavevectors, with the long-ranged forces of the Born charges. A mode's diffusivity sums its couplings to the others by the heat flux, and we gave that sum's delta function a Gaussian's standard deviation of 1.4 meV, which is four spacings of the lower half of the modes. The modes have Bose–Einstein statistics, and the structure is frozen at every temperature. Anharmonicity, the long free paths of sound waves, any electrons' heat and a film's interfaces are left out.", "known_error": "It usually reads low, and it failed its check on films. For about 55 bulk oxide glasses at room temperature, it gave a median 0.8 of the measured value, and 0.65 to 1.1 for eight in ten. About a quarter of those were measured as diffusivities, which we multiplied by our own heat capacities. For 19 oxide and nitride films the median was 0.8 too, but that range was 0.5 to 1.6, and it predicted the changes between one laboratory's films no better than assuming none. In–Zn and In–Ga–Zn oxides read 0.45 to 0.75, and no oxide of Hf or Zr could be checked. Other temperatures are nearly unchecked, and the cold values can be much lower still, as Si₃N₄'s was at 100 K.", "at_300_k_w_per_m_k": 1.05, "along_x_y_and_z_at_300_k_w_per_m_k": [1.03, 1.14, 0.986], "by_temperature_w_per_m_k": {"100 K": 0.46, "150 K": 0.683, "200 K": 0.846, "250 K": 0.965, "300 K": 1.05, "400 K": 1.16, "500 K": 1.23, "600 K": 1.26}}, "dielectric_response": {"method": "Perturbation theory in r²SCAN+rVV10 by our DFT code, on a shifted 2×2×2 mesh, with the ions' part from the harmonic modes at Γ. One soft mode can dominate that part in a cell.", "known_error": "These weren't themselves checked against measurements. In 356 oxide cells both constants were a median 2% above those of a method in VASP, whose static constant erred by about 25% against measured oxides. That one was 1.6 to 1.8 times too high for five of nine films with much La or Zr, and only 0.4 to 0.6 of the four highest measured constants, those of Nb₂O₅, SrTa₂O₆, LaLuO₃ and a bismuth borate.", "electronic_dielectric_constant": 3.11, "static_dielectric_constant": 10.9, "mean_born_charges_e": {"Al": 2.8, "O": -1.96, "Si": 3.22, "Y": 3.67}}, "run_times": ["r²SCAN+rVV10 relaxation, perturbation theory with a field and Allen–Feldman sums in our DFT code (99 atoms): 427 s on 16 vCPUs (AMD EPYC)."]}